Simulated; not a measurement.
{"formula": "FeBr2·4H2O", "space_group": "P2_1/c", "property": "refractive index and optical absorption", "method": {"name": "r²SCAN+U+rVV10 by independent particles, moved to HSE06's gap, without excitons, local fields, phonons or spin–orbit coupling", "program": "dft", "known_error": "We have no test on magnets, and in our tests on 54 other crystals with direct gaps over 1.2 eV, it missed the refractive index measured below the gap by 3% on average."}, "notes": ["In a magnet one shift for all transitions is crude, and those within an ion's own shell, which colour many such crystals, are missing.", "The onsets share the error of HSE06's gap. In our tests on 44 magnetic insulators of 3d metals, HSE06 missed the measured gap, mostly an edge of absorption, by 0.7 eV on average, and was usually too wide.", "The remaining notes are on the crystal's structure and ground state.", "In our tests on oxides, the gap in r²SCAN with a U missed measured ones by 0.5 eV on average, and was about as often too wide as too narrow.", "r²SCAN+U+rVV10 can choose the wrong magnetic order, or give one to a crystal that really has none."], "caution": "The crystal's structure or ground state is in some doubt; see the notes after the results.", "values": {"refractive_index_at_long_wavelengths": 1.68, "electronic_permittivity": 2.81, "refractive_index_at_589_nm": 1.7, "refractive_index_at_589_nm_by_polarisation": {"along b": 1.66, "along c": 1.7, "perpendicular to the bc plane": 1.74}, "birefringence_at_long_wavelengths": 0.076, "birefringence_at_589_nm": 0.08, "abbe_number": 40, "onset_of_direct_absorption_at_1_per_μm_eV": 5.62, "onset_above_band_gap_eV": 1.47, "onset_of_direct_absorption_at_10_per_μm_eV": 5.91, "direct_absorption_at_589_nm_per_μm": 0, "efficiency_of_an_ideal_solar_cell_0.5_μm_thick_by_direct_absorption_percent": 0.0}, "structure": {"cell": {"a": 6.114, "b": 6.973, "c": 8.609, "beta": 110.57}, "sites": [["Fe", "2a", 0, 0, 0], ["O", "4e", 0.0006, 0.0002, 0.246], ["O", "4e", 0.2351, 0.2263, 0.0582], ["H", "4e", 0.1076, 0.5681, 0.213], ["H", "4e", 0.1099, 0.5671, 0.8409], ["H", "4e", 0.3406, 0.2341, 0.9954], ["H", "4e", 0.3402, 0.2343, 0.1738], ["Br", "4e", 0.3405, 0.7373, 0.0848]], "relaxed_in": "r²SCAN+U+rVV10 (U = 2.5 eV on Fe)", "starting_structure": "a calculated one from the Materials Project"}, "ground_state": {"method": "r²SCAN+U+rVV10", "program": "dft", "energy_above_hull_meV_per_atom": 0, "magnetic_order": "ferromagnetic", "kind_of_order_is_decided_in_this_method": false}, "notes_on_the_results": {"notes": ["Every transition is moved up by 0.59 eV, which makes the least direct gap 4.19 eV, as in HSE06. The band gap in HSE06 is 4.15 eV, and without a phonon or the flip of a spin nothing is absorbed between the two.", "The transition across r²SCAN+U+rVV10's least direct gap, at Γ, is forbidden or nearly so: its Kane energy 2|p|²/m is under 0.01 eV. The first transition at that point whose mean Kane energy is 1 eV or more lies 1.39 eV higher.", "Direct absorption that is under 1 per μm, but can still matter in a thick piece, begins at the least direct gap of 4.19 eV.", "Some polarisation reaches 1 per μm at 5.58 eV, and at 5.72 eV all of them do, a spread of 0.14 eV. The first polarisation lies along c and the last perpendicular to the bc plane, 89° apart.", "Up to 11 eV, the mean ε₂, smoothed by 0.1 eV, has peaks of 1.5 at 6.7 eV and 3.5 at 8.8 eV.", "The remaining notes are on the crystal's structure and ground state.", "The magnetic order is undecided, since the lowest states are too close to rank with confidence.", "The gap depends on the order: in r²SCAN+U+rVV10 and on the same k-points, another state, with opposed spins and no net moment, has a gap that is 0.06 eV wider."]}, "run_times": {"this_property": ["HSE06 single point with band energies (30 atoms, 20 k-points, bands at 7 k-points, spin-polarised): 30 s on 16 vCPUs (AMD EPYC).", "r²SCAN+U+rVV10 single point with independent-particle optics (30 atoms, 144 k-points, 72-point k-mesh for the optics, 155 bands, k·p interpolation between the k-points, spin-polarised): 55 s on 16 vCPUs (AMD EPYC).", "r²SCAN+U+rVV10 single point with independent-particle optics (30 atoms, 144 k-points, 1 k-point for the optics, 58 empty bands, spin-polarised): 83 s on 16 vCPUs (AMD EPYC).", "Together these used 45 vCPU-minutes."]}}